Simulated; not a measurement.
{"formula": "Rb3ZnH5", "space_group": "I4/mcm", "property": "quasiparticle band gap", "method": {"name": "G₀W₀ from r²SCAN, without phonons or spin–orbit coupling, but for the values that name the coupling", "program": "dft", "known_error": "In our tests on 44 semiconductors without heavy atoms, none an oxide, G₀W₀ from r²SCAN missed the measured band gap by 0.15 eV on average, and was more often too wide."}, "notes": ["For the gap with spin–orbit coupling, each band edge is moved as the coupling moves it in r²SCAN.", "Excitons absorb light below this gap: by some tens of meV in a covalent semiconductor, by up to several tenths of an eV in an oxide, and by 1 to 4 eV where molecular ions or separate groups, such as NO₂⁻ or VO₄³⁻, hold them.", "The DFT code gives the quasiparticle levels, and our own scripts extrapolate them in plane waves and k-points and interpolate them onto a denser mesh of k-points.", "Coordinates of k are in the reciprocal axes of the conventional cell."], "values": {"band_gap_eV": 5.9, "gap_type": "indirect", "valence_top_at": "Γ", "conduction_bottom_at": "near k = (0.22, 0, 0)", "least_direct_gap_eV": 5.97, "least_direct_gap_at": "near k = (0.06, 0.06, 0)", "numerical_error_eV": 0.06, "quasiparticle_weight_at_valence_top": 0.78, "quasiparticle_weight_at_conduction_bottom": 0.84, "gap_between_the_same_states_in_r²SCAN_eV": 3.73, "gap_between_the_same_states_with_bare_exchange_eV": 10.8, "band_gap_with_spin_orbit_eV": 5.9, "least_direct_gap_with_spin_orbit_eV": 5.98}, "structure": {"cell": {"a": 7.833, "c": 11.616}, "sites": [["Rb", "4a", 0, 0, 0.25], ["Rb", "8h", 0.1787, 0.6787, 0], ["Zn", "4b", 0, 0.5, 0.25], ["H", "4c", 0, 0, 0], ["H", "16l", 0.1201, 0.6201, 0.334]], "relaxed_in": "r²SCAN", "starting_structure": "a calculated one from the Materials Project"}, "ground_state": {"method": "r²SCAN", "program": "dft", "energy_above_hull_meV_per_atom": 0, "band_gap_eV": 3.73, "magnetic_order": "none"}, "notes_on_the_results": {"notes": ["At their nearest, the two edges' k-points lie 0.18 Å⁻¹ apart.", "On 16 k-points, with the screening and the empty bands cut off at 100 eV, G₀W₀'s gap is an unconverged 5.73 eV. Extrapolating the mesh, from 8 and 16 points, changes that by 0.00 eV. Extrapolating the basis, by runs with harder PAW files and cutoffs of up to 260 eV on a coarser mesh, and by a remainder that is fitted to higher cutoffs in small cells, changes it by +0.18 eV. An edge lies between the mesh's points, where the correction is interpolated. The numerical error is about ±0.06 eV, mostly from the basis.", "Spin–orbit coupling changes r²SCAN's gap by under 0.02 eV."]}, "run_times": {"this_property": ["G₀W₀@r²SCAN quasiparticle energies with their ground state, 5 runs (18 atoms): from 10 s (1 k-point, 853 bands, 100 eV screening cutoff) to 60 s (1 k-point, 1,767 bands, 165 eV screening cutoff) on 4 vCPUs, summing to 3.2 min.", "G₀W₀@r²SCAN quasiparticle energies with their ground state (18 atoms, 1 k-point, 3,445 bands, 260 eV screening cutoff): 32 s on 16 vCPUs (AMD EPYC).", "r²SCAN single point with band energies, 2 runs (18 atoms, 3×3×3 k-mesh): 5 s (bands at 3 k-points) and 6 s (bands at 2 k-points) on 4 vCPUs (AMD EPYC).", "r²SCAN+SOC single point with band energies (18 atoms, 3×3×3 k-mesh, with a search for the band edges over many further k-points): 8 s on 16 vCPUs (AMD EPYC).", "Together these used 24 vCPU-minutes."]}}